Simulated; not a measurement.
{"formula": "KAuIn3", "space_group": "I4mm", "property": "plasma frequency and Fermi velocity", "method": {"name": "r²SCAN", "program": "The DFT code and BoltzTraP2 26.3.1", "known_error": "In our tests on 28 metals, its plasma frequencies missed the measured ones by 13% in the median and were mostly too high, most of all in the magnets Fe and FeSn, at 1.7 and 2.6 times the measured."}, "notes": ["BoltzTraP2 interpolated the bands from 153 irreducible k-points. The sums over the Fermi surface are at 300 K, without spin–orbit coupling. The plasma frequency is Drude's, unscreened. All electrons are taken to have one mean free path λ, which isn't calculated. Correlations that make electrons heavier are left out."], "structure": {"cell": {"a": 4.802, "c": 12.037}, "sites": [["K", "2a", 0, 0, 0], ["Au", "2a", 0, 0, 0.381], ["In", "2a", 0, 0, 0.6073], ["In", "4b", 0, 0.5, 0.2601]], "relaxed_in": "r²SCAN", "starting_structure": "a calculated one from the Alexandria database"}, "values": {"plasma_frequency_eV": 5.39, "rms_fermi_velocity_1e5_m_per_s": 8.33, "resistivity_times_mean_free_path_1e-16_ohm_m2": 14.8, "lowest_plasma_frequency_eV": 4.79, "highest_plasma_frequency_eV": 5.67, "resistivity_times_mean_free_path_along_best_axis_1e-16_ohm_m2": 13.1, "resistivity_times_mean_free_path_along_worst_axis_1e-16_ohm_m2": 20.4}, "ground_state": {"method": "r²SCAN", "program": "dft", "energy_above_hull_meV_per_atom": 12, "magnetic_order": "none"}, "notes_on_the_results": {"notes": ["The plasma frequency is 5.67 eV in the ab plane and 4.79 along c, with a root mean square of 5.39. On their own k-mesh, these sums have 0.44 states per eV and atom at the Fermi level.", "The resistivity times λ is 13.1 × 10⁻¹⁶ Ω m² in the ab plane and 20.4 along c, with a harmonic mean of 14.8."]}, "run_times": {"this_property": ["r²SCAN single point with band energies, 2 runs (5 atoms, 400 k-points): 8 s (bands at 60 k-points) and 12 s (bands at 153 k-points) on 4 vCPUs (AMD EPYC).", "r²SCAN single point with band energies (5 atoms, 400 k-points, bands at 320 k-points): 13 s on 16 vCPUs (Intel Xeon).", "BoltzTraP2, band interpolation and Boltzmann transport, 2 runs (5 atoms): 7 s (3 bands, 60 irreducible k-points) and 7 s (4 bands, 153 irreducible k-points) on 4 vCPUs (AMD EPYC).", "Together these used 5.7 vCPU-minutes."]}}